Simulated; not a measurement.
{"formula": "La4Os6O19", "space_group": "I23", "property": "magnetic moments under pressure", "method": {"name": "r²SCAN, from cells of slightly less and more volume with the shape and atoms relaxed, at 0 K", "program": "dft", "known_error": "In our tests of r²SCAN on three strongly magnetic metals, the net moment's fall with pressure was within 12% of the measured one in two of them, but three times too small in YFe₂, and in 29 crystals whose d ln m/d ln V was 1 or more, another meta-GGA found no magnetic order in half, and typically differed by a factor of two in the rest."}, "notes": ["The values leave out spin–orbit coupling.", "The remaining notes are on the crystal's structure and ground state.", "Without a U, r²SCAN can turn an insulating oxide or halide with moments into a metal.", "The magnetic orders were compared without spin–orbit coupling, which is strong on Os, and can change which is lowest.", "r²SCAN can give a metal moments that are too large, or that the real one lacks, and can choose the wrong order."], "caution": "The crystal's structure or ground state is in some doubt; see the notes after the results.", "values": {"log_moment_slope_with_log_volume": -0.42, "hydrostatic_bulk_modulus_GPa": 144}, "structure": {"cell": {"a": 9.048}, "sites": [["La", "8c", 0.1594, 0.1594, 0.1594], ["Os", "12e", 0.3649, 0.5, 0], ["O", "2a", 0, 0, 0], ["O", "12d", 0.3237, 0, 0], ["O", "24f", 0.0226, 0.3441, 0.7169]], "relaxed_in": "r²SCAN", "starting_structure": "a measured one from the Crystallography Open Database"}, "ground_state": {"method": "r²SCAN", "program": "dft", "energy_above_hull_meV_per_atom": 0, "magnetic_order": "ferrimagnetic"}, "notes_on_the_results": {"notes": ["With 2% less and more volume (steps of 0.02 in ln V), and the shape and atoms relaxed, in the same magnetic order, the pressure changes by +3.00 and −2.75 GPa, which is a bulk modulus of 144 GPa.", "The integral of the spin density's size, which is 0.22 μB per atom, changes by +0.79% when squeezed and by −0.87% when stretched, so d ln m/d ln V is −0.42. The net moment doesn't change.", "The remaining notes are on the crystal's structure and ground state.", "In its magnetic order, a distortion shifts atoms by up to 0.01 Å, which is averaged out in the structure that is given.", "Spin–orbit coupling takes the ground state's density of states at the Fermi level from 0.03 to 0.09 per eV per atom."]}, "run_times": {"this_property": ["r²SCAN relaxation in a fixed cell, 6 runs (29 atoms, 256 k-points, spin-polarised): from 2.0 min (3 steps) to 4.8 min (6 steps) on 16 vCPUs (AMD EPYC), summing to 20 min."]}}